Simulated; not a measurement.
{"formula": "LiAgCuBr4", "space_group": "Imma", "property": "band gap", "method": {"name": "HSE06, without phonons or spin–orbit coupling", "program": "dft", "known_error": "In our tests on 44 magnetic insulators of 3d metals, HSE06 missed the measured gap, mostly an edge of absorption, by 0.7 eV on average, and was usually too wide."}, "notes": ["Whether the gap is direct is judged in the zone of the magnetic cell, which is twice as large as the crystal's primitive cell and folds its bands.", "The remaining notes are on the crystal's structure and ground state.", "r²SCAN binds monovalent Cu in halides too weakly against divalent Cu and the metal, by 0.3 to 0.5 eV for each Cu atom in our tests against measurement. So it makes the real CuCl, CuBr and CuI unstable, and halides with less Cu too stable.", "r²SCAN+rVV10 can choose the wrong magnetic order, or give one to a crystal that really has none."], "structure": {"cell": {"a": 8.306, "b": 8.268, "c": 9.802}, "sites": [["Li", "4c", 0.25, 0.25, 0.25], ["Ag", "4e", 0, 0.25, 0.6319], ["Cu", "4a", 0, 0, 0], ["Br", "8h", 0, 0.0338, 0.2438], ["Br", "8i", 0.2139, 0.25, 0.986]], "relaxed_in": "r²SCAN+rVV10", "starting_structure": "a calculated one from the Alexandria database"}, "values": {"band_gap_eV": 1.22, "gap_type": "indirect", "least_direct_gap_eV": 1.43, "sizes_of_the_largest_moments_within_atomic_spheres_μB": {"Cu": 0.59}}, "ground_state": {"method": "r²SCAN+rVV10", "program": "dft", "energy_above_hull_meV_per_atom": 51, "band_gap_eV": 0.21, "magnetic_order": "antiferromagnetic"}, "run_times": {"this_property": ["HSE06 single point with band energies, 4 runs (28 atoms, 3×3×3 k-mesh, spin-polarised): from 1.8 min (bands at 10 k-points) to 3.3 min (bands at 12 k-points) on 32 vCPUs (Intel Xeon), summing to 9.6 min."]}}